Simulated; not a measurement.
{"formula": "MgCdO2", "space_group": "Pmmn", "property": "refractive index and optical absorption", "method": {"name": "r²SCAN by independent particles, moved to HSE06's gap, without excitons, local fields, phonons or spin–orbit coupling", "program": "dft", "known_error": "In our tests on 54 crystals with direct gaps over 1.2 eV, it missed the refractive index measured below the gap by 3% on average, while Abbe numbers were about a quarter too high, and absorption near the edge was often only half the measured."}, "notes": ["The onsets share the error of HSE06's gap. In our tests on 31 oxides and halides of Zn, Cd, Ga, In, Ge, Sn or Sb, HSE06's gap was nearly always narrower than the measured one, by 0.55 eV on average.", "The remaining notes are on the crystal's structure and ground state.", "The gap of an oxide of Zn, Cd, In or tetravalent Sn in r²SCAN is often half the real one."], "caution": "Some of these results are doubtful; see the notes after them.", "values": {"refractive_index_at_long_wavelengths": 1.99, "electronic_permittivity": 3.94, "refractive_index_at_589_nm": 2.05, "refractive_index_at_589_nm_by_polarisation": {"along a": 1.99, "along b": 2.08, "along c": 2.07}, "birefringence_at_long_wavelengths": 0.074, "birefringence_at_589_nm": 0.087, "abbe_number": null, "onset_of_direct_absorption_at_1_per_μm_eV": 3.37, "onset_above_band_gap_eV": 0.82, "onset_of_direct_absorption_at_10_per_μm_eV": 3.98, "direct_absorption_at_589_nm_per_μm": 0, "efficiency_of_an_ideal_solar_cell_0.5_μm_thick_by_direct_absorption_percent": 1.6}, "structure": {"origin_choice": 2, "cell": {"a": 3.12, "b": 4.499, "c": 6.416}, "sites": [["Mg", "2a", 0.25, 0.25, 0.115], ["Cd", "2a", 0.25, 0.25, 0.6302], ["O", "2b", 0.25, 0.75, 0.101], ["O", "2b", 0.25, 0.75, 0.6537]], "relaxed_in": "r²SCAN", "starting_structure": "a calculated one from the Open Quantum Materials Database"}, "ground_state": {"method": "r²SCAN", "program": "dft", "energy_above_hull_meV_per_atom": 69, "magnetic_order": "none"}, "notes_on_the_results": {"notes": ["Every transition is moved up by 0.89 eV, which makes the least direct gap 3.17 eV, as in HSE06. The band gap in HSE06 is 2.55 eV, and without phonons nothing is absorbed between the two.", "The transition across r²SCAN's least direct gap, at Γ, is weak: its Kane energy 2|p|²/m is 0.64 eV, as a mean over polarisations (1.9 along a, 0.00 along b and 0.00 along c). The first transition at that point whose mean Kane energy is 1 eV or more lies 0.20 eV higher.", "Some polarisation reaches 1 per μm at 3.22 eV, and at 3.48 eV all of them do, a spread of 0.27 eV. By axis, it is first reached at 3.22 eV along a, 3.37 eV along b and 3.48 eV along c.", "Up to 10 eV, the mean ε₂, smoothed, has peaks of 2.5 at 5.3 eV, 2.6 at 7.1 eV, 2.9 at 8.3 eV and 3.1 at 9.1 eV.", "The mean index rises by 0.0506 from 656 to 486 nm, for an Abbe number of 20.7, which doesn't count, since with phonons the crystal would absorb some of that light across its indirect gap.", "Sunlight (AM1.5G) offers 5.6 mA/cm² above the band gap of 2.55 eV, of which a film 500 nm thick on a mirror, with no reflection at its front, absorbs 0.8 by direct transitions. With only the radiative loss of a perfect absorber with that gap, a film's efficiency would be 1.6%. With so indirect a gap a real film also absorbs with a phonon's help, as silicon does, and could be far more efficient.", "The remaining notes are on the crystal's structure and ground state.", "Another structure of this formula, one from OQMD in space group R-3m, lies 10 meV per atom below the crystal."]}, "run_times": {"this_property": ["HSE06 single point with band energies (8 atoms, 108 k-points, bands at 7 k-points): 14 s on 16 vCPUs (AMD EPYC).", "r²SCAN single point with independent-particle optics, 2 runs (8 atoms, 200 k-points): 8 s (1 k-point for the optics, 12 empty bands) and 2.1 min (22 empty bands) on 4 vCPUs (AMD EPYC).", "Together these used 13 vCPU-minutes."]}}